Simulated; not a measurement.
{"formula": "Rb2YNpTe4", "space_group": "P2/m", "property": "magnetic ground state among collinear orders", "method": {"name": "r²SCAN+rVV10", "program": "dft", "known_error": "On compounds of Ce, Yb and the actinides in our tests, it told rightly whether a magnet has a net moment or is an antiferromagnet in 29 of 41, and gave moments to 30 of 43 that have no magnetic order."}, "notes": ["The moments are spins alone, and a site's is that within a sphere whose radius is about 0.4 of its atom's shortest bond.", "The values with spin–orbit coupling rest on a further run, with no atom moved and the spins started along c. All the others leave it out. A small change in an actinide's spin doesn't show that the coupling matters little.", "A partly filled 5f shell has several states in r²SCAN, and a calculation can end in one that is up to 0.1 eV per atom above the lowest, with another gap and another ranking of the magnetic orders.", "The moments on neptunium are the spins alone, without the orbital moment, which opposes the spin and is usually as large or larger. The real moments on neptunium, and their order, may be quite different, or they may vanish.", "With moments on an open 5f shell, the gap in r²SCAN+rVV10 was typically one to two thirds of HSE06's in our tests, both without spin–orbit coupling, which may narrow them.", "With spin–orbit coupling a gap in r²SCAN+rVV10 is usually too narrow, so it needn't be nearer the real one than the gap without."], "caution": "Some of these results are doubtful; see the notes after them.", "structure": {"cell": {"a": 7.876, "b": 4.555, "c": 8.838, "beta": 107.38}, "sites": [["Rb", "1a", 0, 0, 0], ["Rb", "1e", 0.5, 0.5, 0], ["Y", "1f", 0, 0.5, 0.5], ["Np", "1g", 0.5, 0, 0.5], ["Te", "2m", 0.229, 0, 0.7033], ["Te", "2n", 0.2594, 0.5, 0.2948]], "relaxed_in": "r²SCAN+rVV10", "starting_structure": "a calculated one from the Alexandria database"}, "values": {"magnetic_order": "antiferromagnetic", "kind_of_order_is_decided_in_this_method": false, "net_moment_μB_per_formula_unit": 0.0, "site_moments_μB": {"Np": [3.84, -3.84]}, "with_spin_orbit": {"sizes_of_spin_moments_μB": {"Np": 3.69}}, "without_it_on_the_same_k_points": {"sizes_of_spin_moments_μB": {"Np": 3.84}}, "list_of_orders_from_another_structure_or_filling": [{"order": "spins opposed in all of the Np–Np pairs at 4.56 Å, none at 7.87 Å and none at 8.82 Å", "energy_meV_per_magnetic_atom": -207}, {"order": "spins opposed in all of the Np–Np pairs at 4.56 Å, none at 7.87 Å and all at 8.82 Å", "energy_meV_per_magnetic_atom": -206}, {"order": "the ground state's order (spins opposed in all of the Np–Np pairs at 4.56 Å, all at 7.87 Å and all at 8.82 Å)", "energy_meV_per_magnetic_atom": -203}, {"order": "spins opposed in all of the Np–Np pairs at 4.56 Å, all at 7.87 Å and none at 8.82 Å", "energy_meV_per_magnetic_atom": -202}, {"order": "parallel spins", "energy_meV_per_magnetic_atom": 0}]}, "ground_state": {"method": "r²SCAN+rVV10", "program": "dft", "energy_above_hull_meV_per_atom": 3}, "notes_on_the_results": {"notes": ["By their coarse meshes of k-points, the list's energies can be several meV off.", "The runs in the list of orders had another structure, spin state or filling of the orbitals than the ground state, so their energies don't measure the coupling of its spins.", "Spins are opposed in all of the Np–Np pairs at 4.55 Å. The spins form alternating (1 1 −1) layers, 3.8 Å apart.", "This is the lowest state found from eight collinear starts. The list's distances and energies, per Np, are from rougher runs with fewer k-points, on the structure relaxed from parallel spins. With the two compared states relaxed and with the full k-points, this state lies 205 meV per Np below parallel spins. The order that is lowest in the list ends 0.1 meV per Np above this one. The list leaves out further states, from −0.5 up.", "Its orders lie further apart than couplings of spins could put them, mostly by their fillings of the 5f orbitals, so the order is in doubt."]}}